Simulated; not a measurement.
{"formula": "Ag2PbMgCl6", "space_group": "R3", "property": "Bader charges", "method": {"name": "r²SCAN+rVV10, with Bader's analysis of the density", "program": "our DFT code", "known_error": "In our tests on over 100 crystals, our DFT code's and VASP's mean charges of an element differed by 0.01 e in the median, and by about 0.3 e at most, in perchlorates, where our DFT code's match a calculation with all the electrons."}, "notes": ["A Bader charge is not an oxidation state: in a salt it's usually smaller, and in an alloy it also counts how the atoms share the space.", "Our own script averages the atoms' charges, and gives any maximum of the density on a bond between two like atoms of a non-metal or metalloid to those atoms.", "The values leave out spin–orbit coupling.", "The remaining notes are on the crystal's structure and ground state.", "r²SCAN+rVV10 puts Cu's and Ag's filled d levels too high, so such a compound's gap is typically 1 to 2 eV too narrow, and can close.", "With spin–orbit coupling a gap in r²SCAN+rVV10 is usually too narrow, so it needn't be nearer the real one than the gap without."], "structure": {"cell": {"a": 6.81, "c": 18.288}, "sites": [["Ag", "3a", 0, 0, 0], ["Ag", "3a", 0, 0, 0.4833], ["Pb", "3a", 0, 0, 0.1943], ["Mg", "3a", 0, 0, 0.6866], ["Cl", "9b", 0.013, 0.7155, 0.6011], ["Cl", "9b", 0.0162, 0.3636, 0.4261]], "relaxed_in": "r²SCAN+rVV10", "starting_structure": "a calculated one from the Alexandria database"}, "values": {"mean_charges_e": {"Ag": 0.62, "Pb": 1.35, "Mg": 1.74, "Cl": -0.72}, "mean_basin_volumes_Å3": {"Ag": 20.0, "Pb": 23.8, "Mg": 5.6, "Cl": 29.1}}, "ground_state": {"method": "r²SCAN+rVV10", "program": "our DFT code", "energy_above_hull_meV_per_atom": 50, "magnetic_order": "none"}, "run_times": {"this_property": ["Our DFT code, r²SCAN+rVV10 single point with Bader charges (10 atoms, 196 k-points): 52 s on 4 vCPUs (Intel Xeon)."]}}